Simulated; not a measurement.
{"formula": "Sc6Sn2C", "space_group": "Fm-3m", "property": "surface energy and work function", "of": {"face": "(1 0 0)", "terminations": ["Sc4C, with Sc2Sn2 at 2.26 Å beneath it as cut", "Sc2Sn2, with Sc4C at 2.26 Å beneath it as cut"]}, "method": {"name": "r²SCAN on a slab", "program": "dft", "known_error": "In our r²SCAN tests on four faces of Fe and Ni, work functions were 0.25 to 1.0 eV too low, and Fe's mean surface energy matched measurement; other magnets' are untested."}, "notes": ["The slab was started in the crystal's magnetic order, and no other was tried at the face.", "The surface stress is rough: in our test on one face of a metal, it went from 0.8 to 1.9 N/m with the mesh and the thickness.", "The cut breaks 19.5 Sc–Sc (3.16 to 3.24 Å), 19.5 Sc–Sn (3.20 Å) and 2.4 Sc–C (2.24 Å) bonds per nm², for the two new faces together.", "The slab's two sides differ, so its energy and stress are their means, and any pair of numbers is in the order of the terminations.", "The slab is bare and stoichiometric. A learned potential (PET-OMat) chose its cut and starting positions, from which r²SCAN relaxed it, with its middle held. A reconstruction may have been missed, and no other thickness was tried.", "The values leave out spin–orbit coupling."], "caution": "The crystal's structure or ground state is in some doubt; see the notes after the results.", "structure": {"cell": {"a": 9.057}, "sites": [["Sc", "24e", 0.2469, 0, 0], ["Sn", "8c", 0.25, 0.25, 0.25], ["C", "4a", 0, 0, 0]], "relaxed_in": "r²SCAN", "starting_structure": "a calculated one from the Alexandria database", "slab": {"atoms": 27, "thickness_A": 13.6, "surface_cell": {"a": 6.4, "b": 6.4, "gamma": 90.0}}}, "values": {"mean_surface_energy_J_per_m2": 1.21, "work_function_eV": [3.51, 3.37], "mean_tensile_surface_stress_averaged_over_directions_N_per_m": 1.8, "outer_atoms_move_out_from_slab_middle_A": [{"Sc": 0.02, "C": -0.1}, {"Sc": 0.05, "Sn": -0.11}]}, "ground_state": {"method": "r²SCAN", "program": "dft", "energy_above_hull_meV_per_atom": 39, "magnetic_order": "ferromagnetic"}, "notes_on_the_results": {"notes": ["The remaining notes are on the crystal's structure and ground state.", "DFT often gives a metal weak moments that the real one lacks, so this one's may not be real."]}, "run_times": {"this_property": ["The learned potential PET-OMat, first guess at the structure, which DFT may not use (9 atoms): 9 s on 4 vCPUs (AMD EPYC).", "The learned potential PET-OMat, screening and relaxations of candidate slabs, 3 runs (at most 96 atoms): from 26 s (1 face) to 53 s (7 faces) on 16 vCPUs (AMD EPYC), summing to 2.1 min.", "r²SCAN relaxation in a fixed cell, 3 runs (spin-polarised, cell with vacuum, 5 steps): from 31 s (18 atoms, 36 k-points) to 2.4 min (36 atoms, 24 k-points) on 16 vCPUs (Intel Xeon), summing to 5.0 min.", "r²SCAN single point, 6 runs (spin-polarised): from 30 s (18 atoms, 81 k-points, cell with vacuum) to 3.0 min (36 atoms, 54 k-points, cell with vacuum) on 16 vCPUs, summing to 9.8 min.", "Together these used 4.5 vCPU-hours.", "These runs were for 3 cuts of its faces together."]}}